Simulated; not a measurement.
{"step": "Ni(iPr-amd)2* → Ni(CH3CH(CH2)NC(CH3)NCH(CH3)CH3)(iPr-amd)* + H*", "covered_by": "C2H5*, 8 in the cell, or 4.9 a nm²", "abbreviations": {"iPr-amd": "N,N'-diisopropylacetamidinate, C8H17N2"}, "face": "NiAl(110)", "about": "Part of a network of reactions for the thermal atomic layer deposition of NiAl on itself. The slab was cut from the crystal at rev-vdW-DF2's lattice (a = 2.881 Å), and is 6.2 Å thick, with its lowest 50% of atoms held and Al and Ni outermost. In rev-vdW-DF2 it had the lowest surface energy of 8 endings of 5 low-index faces that aren't polar, each in its smallest cell, at chemical potentials midway between those of the film's equilibria with its two neighbouring solids. In rev-vdW-DF2's tests of this slab with Cl, CO and an adatom, a finer k-mesh than the energies' moved an energy of adsorption by up to 0.02 eV (1.2%), a wider cell (where the site was the same) by 0.01 eV (1.1%), and more held layers by 0.04 eV (2.9%), where the percentages are of those energies' mean size.", "method": "Plane-wave PAW DFT in our DFT code. rev-vdW-DF2 made the structures and vibrations, from starts that learned potentials proposed, and r²SCAN+rVV10, optB88-vdW and RPBE are single points on those structures. optB88-vdW is close kin to rev-vdW-DF2, so their agreement shows little. RPBE has no dispersion, so it binds large fragments too weakly, to the slab and to each other. A star marks what is adsorbed. Energies are electronic, with no zero-point energy unless they say so. PET-MAD ran with D3 dispersion. The slab is Al56Ni56, with its lowest 56 atoms held, in a cell of 1.64 nm² by 27.5 Å, with a dipole correction. Its k-mesh is 2×2 shifted for structures and 3×3 for energies, which are extrapolated from a Gaussian smearing of 0.2 eV. Each energy had a search for lower electronic states. rev-vdW-DF2's also tested for a magnet, and the other methods have spin only where it found one. In a bond or a structure the slab's atoms are marked (s) and the layer's (l), and z is from the slab's highest atom under the layer alone. Atoms count as bonded within 1.22 times the sum of their covalent radii plus 0.1 Å, and hollows of different stacking aren't told apart. Wavenumbers are with the slab held still, so by the reduced mass the stretch of a bond to one of its atoms is too low, by up to about half where that atom is much the lighter. The layer is held still too, so the stretch of a heavy atom's bond to one of its light atoms can be several times too low. The layer's copies are spectators, and whatever the equation names is added to them. Every structure has that same count, which stay whole on the slab but are arranged anew, and its energy is taken against the layer alone, as its own search arranged it, which needn't be the lowest way. What is added can squeeze the spectators into the rest of a small cell, which can cost more than on a wide face at this coverage. Only a metal atom that is added, bare or in a complex, may bond to spectators, and not if one of its ligands is their like. Any other bond to one counts as another species, and so as another step. Whether such a layer would form, or last at a process's temperature, isn't tested here. Each reactant and product is at its lowest found, in a cell of its own with the whole layer. But Ni(iPr-amd)2* was sought by landing the free molecule, so a lower form may lie behind a barrier. A path may pass through such a form, and the values still count from the given one.", "the_layer_alone_in_rev-vdW-DF2": {"copies_by_their_bonds": {"C to 1 Al": 5, "C to 1 Al and 1 Ni": 2, "C to 1 Ni": 1}}, "search": "The learned potential PET-MAD began 18 scans and 40 guesses with the bonds half made, tried tops in 112 further arrangements of the spectators, and refined the lowest. A further search put DFT's top on the clean face among the spectators. DFT tried only the lowest few paths, and a lower one may exist. Moves between sites, of the spectators too, are taken to be faster than the step.", "known_errors": ["Against 15 barriers of small molecules on Ru, Rh, Ir and NiAl, derived from measurements (three are those of functionals that match molecular beams, one of them RPBE), the mean absolute error was 0.41 eV (46% of the mean size) in rev-vdW-DF2, 0.50 (55%) in r²SCAN+rVV10, 0.35 (39%) in optB88-vdW and 0.16 (18%) in RPBE. On average rev-vdW-DF2 put the 7 from the gas 0.56 eV (77%) too low, the 5 splittings on the surface 0.29 eV (31%) too low and the 3 recombinations 0.28 eV (22%) too high. In rev-vdW-DF2, 29 differences between them of over 0.2 eV (0.87 on average) were 58% off, and 86% had the right sign. So rev-vdW-DF2 missed our pass mark (0.2 eV and 25%, with differences under 50% off and 85% right in sign). RPBE met it. Trends between faces are barely tested. No measured case had a halogen, a precursor or a large ligand, or was on Mo or a silicide.", "In all 26 whole reactions that were checked against tabulated enthalpies (of metal halides, carbonyls and RuO₄), all four methods put the way from the gaseous precursor to the film too far uphill, by a mean 1.6 to 1.9 eV a molecule (47% to 57% of the mean size). Their spread doesn't show this error, and how it's shared among the steps is unknown.", "That check is of clean faces. Among spectators only two values were checked, water's binding among O on Ru and CO's barrier to burning among O on Rh (with 0.44 of a layer, against the measured 0.5), and the mean absolute error was 0.18 eV (20% of the mean size) in rev-vdW-DF2, 0.33 (37%) in r²SCAN+rVV10, 0.18 (21%) in optB88-vdW and 0.27 (30%) in RPBE. These are too few for a pass.", "A lower arrangement may exist. A fragment that is no step's reactant has seldom had such a start.", "Of 161 random states and tops on covered faces, a search twice as long from another seed found one lower by over 0.1 eV for 29 (18%), by 1.12 eV at most, and only a higher one for 25. It found one for 1 of the 2 that had none.", "In 14 random cases with no spin in the narrower cells, VASP's r²SCAN+rVV10 gave the saddles' heights over their two ends within 0.008 eV of this program's on average (1.0% of their mean size), and 0.04 eV at worst."], "outcome": "The top is a saddle that was converged on DFT's forces, with a negative curvature along its mode. DFT relaxations from its two sides gave the structures before and after it. Those could stop at 0.05 eV/Å, so either may be a shelf and no true minimum.", "top_above_the_reactants_eV": {"covered": {"rev-vdW-DF2": 2.21, "r²SCAN+rVV10": 2.12, "optB88-vdW": 2.31, "RPBE": 3.41, "range": "1.29 eV, 51% of their mean size (0.19 eV without RPBE)"}, "clean": {"rev-vdW-DF2": 0.97, "r²SCAN+rVV10": 0.77, "optB88-vdW": 1.09, "RPBE": 1.24}}, "top_above_the_free_molecule_eV": {"covered": {"rev-vdW-DF2": 1.28, "r²SCAN+rVV10": 1.13, "optB88-vdW": 0.96, "RPBE": 4.08, "range": "3.12 eV, 168% of their mean size (0.32 eV without RPBE)", "signs": "agree"}, "clean": {"rev-vdW-DF2": -1.1, "r²SCAN+rVV10": -1.46, "optB88-vdW": -1.27, "RPBE": 2.24}}, "rise_of_the_top_from_the_clean_face_eV": {"rev-vdW-DF2": 2.39, "r²SCAN+rVV10": 2.59, "optB88-vdW": 2.24, "RPBE": 1.84, "range": "0.75 eV, 33% of their mean size (0.35 eV without RPBE)", "signs": "agree"}, "rates": {"about": "By transition-state theory, at kT/h over the highest in free energy of the top and the two sides, with no tunnelling, diffusion or count of equivalent paths. Where two fragments meet, a constant is per site, and is to be multiplied by both coverages. The adsorbate's atoms vibrate harmonically on a rigid slab, with imaginary modes and those under 50 cm⁻¹ raised to that, which understates the entropy of what is loosely bound. They leave out the layer's own vibrations and the entropy of its arrangements. The products apart have no energy here, so no rise to them is counted.", "°C": [200, 300, 400], "forward": {"rev-vdW-DF2_zero_point_change_to_the_top_eV": -0.17, "rev-vdW-DF2_prefactor_over_the_top_at_300_°C_per_s": "3.2e+11", "log10_rate_constant_per_s": {"rev-vdW-DF2": [-10.2, -6.4, -3.7], "r²SCAN+rVV10": [-9.3, -5.7, -3.1], "optB88-vdW": [-11.3, -7.3, -4.5], "RPBE": [-23.1, -17.0, -12.7], "range": [13.8, 11.3, 9.6], "range_without_RPBE": [2.0, 1.6, 1.4]}}, "from_the_gas": {"about": "Of an ideal gas that is trapped at every collision, and then either leaves or takes this step, on 15 sites a nm². It assumes a free way to where the path begins, which may be a ready hole in the layer, so the real chance may be orders of magnitude lower.", "collisions_per_site_and_s_at_10_Pa": [4400.0, 4000.0, 3700.0], "log10_chance_per_collision_if_the_way_in_is_free": {"rev-vdW-DF2": [-20.2, -17.9, -16.3], "r²SCAN+rVV10": [-18.6, -16.6, -15.1], "optB88-vdW": [-16.8, -15.2, -13.9], "RPBE": [-50.0, -42.5, -37.2], "range": [33.2, 27.3, 23.3], "range_without_RPBE": [3.4, 2.7, 2.4]}}}, "in_rev-vdW-DF2": {"apart": {"Ni(iPr-amd)2*": "it lies clear of the slab"}, "along_the_path": {"before": {"eV_against_the_top_on_the_structures_mesh": -1.85, "parting_C25–H28_Å": 1.1, "bonded": "it lies clear of the slab"}, "top": {"eV_against_the_top_on_the_structures_mesh": 0.0, "parting_C25–H28_Å": 1.72, "bonded": "C to 1 Ni; H to 1 Ni"}, "after": {"eV_against_the_top_on_the_structures_mesh": -0.45, "parting_C25–H28_Å": 2.52, "bonded": "C to 1 Ni; H to 1 Al and 2 Ni"}}, "at_the_top": {"bonds_to_the_slab_Å": {"C25–Ni(s)": [2.19], "H28–Ni(s)": [1.52]}, "own_bonds_Å": {"C2–C6": 1.5, "Ni1–N7": 1.89, "C6–N7": 1.34, "N7–C8": 1.47, "C8–C10": 1.53, "C8–C14": 1.54, "Ni1–N18": 1.94, "C6–N18": 1.33, "N18–C19": 1.47, "C19–C21": 1.53, "C19–C25": 1.53, "C29–C33": 1.5, "Ni1–N34": 1.95, "C33–N34": 1.34, "N34–C35": 1.46, "C35–C37": 1.52, "C35–C41": 1.53, "Ni1–N45": 1.89, "C33–N45": 1.33, "N45–C46": 1.46, "C46–C48": 1.53, "C46–C52": 1.53}, "bader_charge_e": -0.28, "bader_charges_e": {"Ni1": 0.85, "C2": 0.0, "C6": 1.01, "N7": -1.08, "C8": 0.38, "C10": 0.02, "C14": 0.02, "N18": -1.11, "C19": 0.36, "C21": 0.02, "C25": -0.15, "C29": 0.0, "C33": 1.02, "N34": -1.1, "C35": 0.38, "C37": 0.03, "C41": 0.02, "N45": -1.12, "C46": 0.39, "C48": 0.03, "C52": 0.03}, "work_function_eV": {"the_layer_alone": 4.01, "with_it": 3.52}, "wavenumbers_cm-1": "938i 29 38 43 47 48 59 72 75 83 88 102 109 113 130 131 135 152 156 166 181 189 201 206 211 220 226 233 241 244 246 260 272 278 285 298 306 322 349 369 377 388 396 409 425 439 461 467 482 526 528 543 562 568 628 676 723 792 810 823 831 866 869 894 898 902 908 915 917 921 931 953 980 993 997 1001 1004 1044 1054 1095 1101 1101 1102 1104 1125 1134 1149 1160 1167 1171 1181 1284 1294 1295 1299 1301 1313 1316 1321 1339 1340 1342 1345 1346 1348 1361 1361 1365 1396 1403 1411 1419 1424 1425 1426 1428 1431 1432 1435 1438 1439 1440 1442 1450 1452 1455 1456 1474 1486 1487 1515 1757 2821 2830 2870 2918 2937 2939 2941 2942 2944 2946 2957 2959 2961 2965 2995 3002 3002 3005 3006 3008 3010 3013 3013 3014 3016 3017 3026 3030 3033 3037 3046 3050 3081", "to_the_nearest_spectators_Å": ["H26–H(l) 2.00", "H5–H(l) 2.12", "H43–H(l) 2.25"], "structure_Å": "Ni1 0.00 0.00 5.25; C2 2.15 -3.08 4.37; H3 3.16 -2.98 4.77; H4 1.68 -3.97 4.80; H5 2.22 -3.25 3.28; C6 1.33 -1.85 4.65; N7 1.68 -0.84 5.45; C8 2.50 -0.95 6.66; H9 2.31 -0.01 7.21; C10 2.05 -2.09 7.58; H11 0.98 -2.02 7.79; H12 2.59 -2.05 8.54; H13 2.26 -3.08 7.13; C14 4.01 -0.99 6.38; H15 4.34 -1.98 6.01; H16 4.57 -0.78 7.30; H17 4.29 -0.24 5.63; N18 0.14 -1.58 4.12; C19 -0.42 -2.29 2.97; H20 0.44 -2.67 2.37; C21 -1.25 -3.50 3.41; H22 -1.59 -4.08 2.54; H23 -2.12 -3.18 3.99; H24 -0.64 -4.18 4.03; C25 -1.20 -1.30 2.10; H26 -2.21 -1.15 2.51; H27 -0.68 -0.34 2.10; H28 -1.93 -2.33 0.93; C29 -1.86 3.11 6.60; H30 -1.23 3.66 7.31; H31 -2.79 2.82 7.12; H32 -2.14 3.79 5.78; C33 -1.16 1.89 6.06; N34 -1.74 0.86 5.44; C35 -3.14 0.51 5.68; H36 -3.36 0.66 6.76; C37 -3.37 -0.96 5.36; H38 -4.40 -1.26 5.63; H39 -3.24 -1.14 4.28; H40 -2.66 -1.60 5.90; C41 -4.11 1.39 4.88; H42 -5.16 1.13 5.13; H43 -3.97 1.23 3.80; H44 -3.98 2.46 5.08; N45 0.15 1.67 6.12; C46 1.15 2.70 6.39; H47 0.72 3.67 6.10; C48 2.40 2.48 5.54; H49 2.95 1.58 5.87; H50 2.14 2.35 4.48; H51 3.08 3.34 5.63; C52 1.50 2.76 7.89; H53 1.94 1.81 8.22; H54 0.61 2.95 8.50; H55 2.23 3.57 8.07; Ni(s) -1.33 -1.38 -0.09; H(l) -2.63 0.74 2.00; H(l) 1.34 -4.98 2.44; H(l) -5.34 1.34 2.03"}}, "notes": ["Ni(iPr-amd)2* is bound differently on the clean face (Ni to 2 Al and 2 Ni; N to 1 Al (×2)), so the two faces' values are of unlike states.", "The two faces' tops are bound in unlike ways, so their difference includes a change of path.", "In RPBE the reactant lies above the free molecule at this structure, so barriers and rates from that state mean little there."], "run_times": ["a search for a fragment's layers with the learned potential PET-MAD (238 atoms): 16,288 s on 16 vCPUs (Intel Xeon).", "anneals by molecular dynamics, and relaxations with a learned potential, and not DFT (168 atoms): 111 s on one shared H100.", "relaxations with a learned potential, and not DFT (168 atoms): 2 s on one shared H100.", "rev-vdW-DF2 relaxation of a slab in our DFT code, 5 runs (168 atoms): 403 to 676 s each on 16 vCPUs (AMD EPYC, Intel Xeon).", "rev-vdW-DF2 single point on a slab in our DFT code, with a search for lower electronic states, 3 runs (168 atoms): 129 to 836 s each on 16 vCPUs (AMD EPYC, Intel Xeon).", "a search for a fragment's poses with the learned potential PET-MAD (167 atoms): 935 s on 16 vCPUs (AMD EPYC).", "a search for a step's saddles with the learned potential PET-MAD, 3 runs (167 to 223 atoms): 2,063 to 6,566 s each on 16 vCPUs (AMD EPYC, Intel Xeon).", "a search for a fragment's poses among spectators with the learned potential PET-MAD (223 atoms): 2,015 s on 16 vCPUs (AMD EPYC).", "rev-vdW-DF2 search for a saddle and its ends in our DFT code, with the learned potential PET-MAD choosing the steps (223 atoms): 2,407 s on 16 vCPUs (AMD EPYC).", "r²SCAN+rVV10 single point on a slab in our DFT code, with a search for lower electronic states (168 atoms): 371 s on 16 vCPUs (AMD EPYC).", "optB88-vdW single point on a slab in our DFT code, with a search for lower electronic states (168 atoms): 185 s on 16 vCPUs (Intel Xeon).", "RPBE single point on a slab in our DFT code, with a search for lower electronic states (168 atoms): 142 s on 16 vCPUs (Intel Xeon).", "rev-vdW-DF2 single point on a slab in our DFT code, with a search for lower electronic states (223 atoms): 313 s on 32 vCPUs (AMD EPYC).", "r²SCAN+rVV10 single point on a slab in our DFT code, with a search for lower electronic states (223 atoms): 206 s on 32 vCPUs (AMD EPYC).", "optB88-vdW single point on a slab in our DFT code, with a search for lower electronic states (223 atoms): 319 s on 32 vCPUs (Intel Xeon).", "RPBE single point on a slab in our DFT code, with a search for lower electronic states (223 atoms): 102 s on 32 vCPUs (Intel Xeon).", "rev-vdW-DF2 force constants of an adsorbate by finite differences in our DFT code, 10 runs (223 atoms): 850 to 2,963 s each on 16 vCPUs (AMD EPYC, Intel Xeon)."]}